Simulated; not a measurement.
{"formula": "Zr3NiPdAuAl3", "space_group": "P-6", "property": "orbital make-up of the electronic states", "method": {"name": "r²SCAN, with Löwdin's projections of the states", "program": "our DFT code", "known_error": "In our tests on 61 crystals, our DFT code and VASP agreed within 0.05 eV on a centre and 1 point on a share nine times in ten, but another choice of orbitals often changes a share by 10 to 60% of itself, and typically moves a centre by 0.1 eV, or by 0.3 for an early metal's d and 0.7 for a metal's p."}, "notes": ["Our DFT code projects the states on free atoms' orbitals, made orthogonal by Löwdin's method, and our own script averages over energy, so counts and shares are approximate.", "A shell's centre is the mean energy of the middle 80% of its filled states, over all its element's atoms, and its marks are the means around their 10% and 90% points. Its count includes its share of the bonds, so a formally empty shell has one too.", "Energies are from the Fermi level, and states are counted down to −12 eV, or −17 for Zr 4d and Al 3p. A shell may have gaps between its marks, so its centre is a mean and needn't be a level. Weight in a distant band can pull a mark far out, and the centre too.", "Densities of states are of both spins, and are converged to about 5%, except beside narrow peaks and in dips. Those at the Fermi level are averaged over about 0.1 eV, so beside a steep edge they take in its tail.", "The rest of the states lies in shells that aren't named, such as most elements' outer s, or in no orbital, as between the atoms. Most metals' empty p shells aren't projected on, so their neighbours' counts and shares take in part of that weight.", "These states are calculated without spin–orbit coupling, which would split Au 5d."], "values": {"filled_shells": {"Zr 4d": {"electrons_per_atom": 3.0, "centre_eV": -2.17, "lower_mark_eV": -5.6, "upper_mark_eV": -0.2}, "Ni 3d": {"electrons_per_atom": 8.8, "centre_eV": -2.41, "lower_mark_eV": -3.2, "upper_mark_eV": -1.3}, "Pd 4d": {"electrons_per_atom": 9.1, "centre_eV": -4.05, "lower_mark_eV": -4.8, "upper_mark_eV": -2.7}, "Au 5d": {"electrons_per_atom": 9.4, "centre_eV": -5.69, "lower_mark_eV": -6.4, "upper_mark_eV": -4.3}, "Al 3p": {"electrons_per_atom": 2.5, "centre_eV": -3.02, "lower_mark_eV": -6.5, "upper_mark_eV": -0.5}}, "states_at_the_fermi_level_per_eV_per_atom": 0.52, "mean_states_per_eV_per_atom_in_ranges_from_the_fermi_level": {"−1.5 to 0 eV": 0.71, "−0.3 to 0 eV": 0.77, "0 to 0.3 eV": 0.42, "0 to 1.5 eV": 0.58}, "shares_at_the_fermi_level_percent": {"Zr 4d": 60, "Al 3p": 16, "Ni 3d": 5, "Pd 4d": 5, "Au 5d": 2, "the rest": 11}, "states_at_the_fermi_level_per_eV_per_atom_of_its_element": {"Zr 4d": 0.94, "Ni 3d": 0.25, "Pd 4d": 0.21, "Au 5d": 0.11, "Al 3p": 0.25}}, "structure": {"cell": {"a": 6.764, "c": 3.947}, "sites": [["Zr", "3j", 0.0062, 0.4039, 0], ["Ni", "1a", 0, 0, 0], ["Pd", "1d", "1/3", "2/3", 0.5], ["Au", "1f", "2/3", "1/3", 0.5], ["Al", "3k", 0.2359, 0.2379, 0.5]], "relaxed_in": "r²SCAN", "starting_structure": "a calculated one from the Open Quantum Materials Database"}, "ground_state": {"method": "r²SCAN", "program": "our DFT code", "energy_above_hull_meV_per_atom": 16, "magnetic_order": "none"}, "notes_on_the_results": {"notes": ["Within 1.5 eV of the Fermi level the density of states, per eV and atom and averaged over about 0.1 eV, is highest (1.08) at +1.00 eV. It stays above half of that from +0.73 to +1.28 eV. Within 1.5 eV of the Fermi level it is lowest (0.32) at +0.45 eV."]}, "run_times": {"this_property": ["Our DFT code, r²SCAN single point with density of states (9 atoms, 324 k-points, 2,057-point k-mesh for the density of states): 20 s on 16 vCPUs (AMD EPYC)."]}}